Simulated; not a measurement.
{"formula": "NiIn2Se4", "space_group": "P1", "property": "lattice thermal conductivity", "of": {"temperature_K": 600}, "method": {"name": "the phonons' Boltzmann equation with three-phonon, four-phonon and isotope scattering but none by spins, and wave-like tunnelling between branches, on forces from r²SCAN+rVV10", "program": "The DFT code, phono3py 4.13 and FourPhonon 1.3, with our own scripts for the force constants", "known_error": "In our test of r²SCAN near 300 K on 44 crystals that are bonded in three dimensions, it lay typically 13% above single crystals' measured values and 50% above polycrystals', and one in ten was off by a factor of 2. None of those was a metal or a magnet, or held hydrogen."}, "notes": ["The crystal is taken as perfectly ordered, and any mixing of its elements on one kind of site, as in a solid solution, would usually lower the conductivity, and greatly if their masses differ widely.", "The conductivity is a mean over directions, for the perfect lattice as it is at 0 K, whether or not that survives to this temperature.", "The force constants were fitted to the forces in 142 randomly displaced supercells, with Born charges found by perturbation theory with PBEsol+U, on the crystal as relaxed in that, with a U of 6.2 eV on Ni.", "The forces are those of the antiferromagnetic state that was calculated, at 0 K. Heat that the spins carry is left out, and so is their scattering of phonons. That scattering would lower the lattice's part, above all where the spins are disordered. In our test at 300 K, MnF₂, MnO and MnTe, and NiO and Fe₂O₃ with a U, came out at 0.7 to 1.4 times their measured conductivities, but Cr₂O₃ at 3.4 times.", "The strongest bonds set the cubic forces' share, which says little of a loosely held atom.", "The carriers' medians are weighted by the heat that each mode carries, and that of the free path needn't be the product of the other two. These medians follow whichever modes still carry the heat, so more scattering can raise them.", "Branches are counted from the lowest at each wavevector.", "The phonons' mesh has 1,521 wavevectors, and a listed mode's share of the heat is that of all its equivalent wavevectors together. The modes nearest Γ also stand for the longer waves that the mesh misses, so their shares, and those of the lowest frequencies, depend on the mesh. The four-phonon rates are sampled at random, so the lifetime and share of a mode that is scattered mostly that way can be far off.", "Tunnelling between branches is in the conductivity, and is left out of the shares of the heat and of the medians.", "An element's sites are numbered in the order in which the structure lists them.", "The heat capacity and the diffusivity too are the vibrations' alone.", "Wavevectors q are in the reciprocal axes of the conventional cell.", "The remaining notes are on the crystal's structure and ground state.", "Without a U, the gap in r²SCAN+rVV10 of a compound with moments on an open d shell can be several times too narrow.", "r²SCAN+rVV10 can choose the wrong magnetic order, or give one to a crystal that really has none."], "structure": {"cell": {"a": 5.506, "b": 5.706, "c": 6.931, "alpha": 67.49, "beta": 66.91, "gamma": 89.94}, "sites": [["Ni", "1a", 0, 0, 0], ["In", "1a", 0.4731, 0.492, 0.0034], ["In", "1a", 0.7101, 0.2314, 0.5074], ["Se", "1a", 0.0836, 0.6388, 0.271], ["Se", "1a", 0.302, 0.3971, 0.7334], ["Se", "1a", 0.5859, 0.0695, 0.2492], ["Se", "1a", 0.8863, 0.8656, 0.7539]], "relaxed_in": "r²SCAN+rVV10", "starting_structure": "a calculated one from the Open Quantum Materials Database"}, "values": {"conductivity_W_per_m_K": 0.98, "conductivity_by_axis_W_per_m_K": {"a": 0.92, "b": 0.97, "c": 1.1}, "principal_conductivities_W_per_m_K": [0.91, 0.94, 1.1], "isotopically_pure_conductivity_W_per_m_K": 0.99, "conductivity_in_100_nm_grains_W_per_m_K": 0.82, "conductivity_by_axis_within_one_100_nm_grain_W_per_m_K": {"a": 0.77, "b": 0.81, "c": 0.87}, "frequency_below_which_heat_is_carried_in_100_nm_grains_cm-1": {"50%": 37, "90%": 71}, "percent_of_heat_by_the_lowest_three_branches_in_100_nm_grains": 82, "lattice_thermal_diffusivity_mm2_per_s": 0.63, "isochoric_heat_capacity_MJ_per_m3_K": 1.57, "heat_carriers": {"median_free_path_nm": 15, "median_speed_km_per_s": 1.9, "median_lifetime_ps": 7.1, "percent_of_heat_capacity_that_carries_half_the_heat": 0.97}, "frequency_below_which_heat_is_carried_cm-1": {"50%": 33, "90%": 67}, "percent_of_heat_by_frequency_cm-1": {"0 to 10": 5, "10 to 20": 15, "20 to 30": 23, "30 to 40": 22, "40 to 50": 16, "50 to 60": 8, "60 to 70": 4, "70 to 80": 3, "80 to 90": 1, "over 90": 4}, "percent_of_heat_by_branch": {"1": 25, "2": 29, "3": 31, "4": 3, "5": 2, "6": 2, "7 to 21": 7}, "modes_that_carry_the_most_heat": [{"branch": 3, "at": "q = (0, 1/13, 1/9)", "equivalent_wavevectors": 2, "frequency_cm-1": 21, "speed_km_per_s": 3.2, "lifetime_ps": 32, "percent_of_heat": 2.2}, {"branch": 3, "at": "q = (0, 0, 1/9)", "equivalent_wavevectors": 2, "frequency_cm-1": 20, "speed_km_per_s": 3.1, "lifetime_ps": 34, "percent_of_heat": 2.1}, {"branch": 2, "at": "q = (1/13, 0, 0)", "equivalent_wavevectors": 2, "frequency_cm-1": 12, "speed_km_per_s": 2.6, "lifetime_ps": 36, "percent_of_heat": 1.4}, {"branch": 3, "at": "q = (1/13, 1/13, 1/9)", "equivalent_wavevectors": 2, "frequency_cm-1": 24, "speed_km_per_s": 3.4, "lifetime_ps": 19, "percent_of_heat": 1.4}, {"branch": 3, "at": "q = (0, 1/13, 0)", "equivalent_wavevectors": 2, "frequency_cm-1": 17, "speed_km_per_s": 3.3, "lifetime_ps": 20, "percent_of_heat": 1.3}, {"branch": 3, "at": "q = (1/13, 0, 0)", "equivalent_wavevectors": 2, "frequency_cm-1": 16, "speed_km_per_s": 3.1, "lifetime_ps": 22, "percent_of_heat": 1.3}, {"branch": 1, "at": "q = (1/13, 0, 0)", "equivalent_wavevectors": 2, "frequency_cm-1": 7, "speed_km_per_s": 2.3, "lifetime_ps": 39, "percent_of_heat": 1.2}, {"branch": 3, "at": "q = (1/13, 0, 1/9)", "equivalent_wavevectors": 2, "frequency_cm-1": 22, "speed_km_per_s": 3.4, "lifetime_ps": 15, "percent_of_heat": 1.1}], "heat_capacity_weighted_anharmonic_linewidth_percent_of_frequency": 3.8, "that_linewidth_without_four_phonon_scattering_percent": 2.5, "cubic_forces_at_classical_thermal_displacements_percent_of_harmonic": 30, "four_phonon_percent_of_heat_carrying_phonons_scattering": 18, "tunnelling_percent_of_conductivity": 12}, "ground_state": {"method": "r²SCAN+rVV10", "program": "dft", "energy_above_hull_meV_per_atom": 51, "magnetic_order": "antiferromagnetic"}, "notes_on_the_results": {"notes": ["The direction of the lowest principal value lies 11° from a.", "The conductivity would be 23% higher without four-phonon scattering, and 1% lower in the relaxation-time approximation.", "Our own correction for the longest sound waves, which phono3py's mesh samples poorly, gives 10% of the conductivity.", "The grains' walls are taken to scatter every phonon. The conductivity in grains includes 0.12 W/(m K) of tunnelling, which was calculated again with the walls' scattering added to the modes' widths. The values by axis within one grain include tunnelling.", "Tunnelling isn't calculated again for the mean values without four-phonon scattering and with one isotope of each element, but is held at 0.12 W/(m K).", "By the fitted force constants, the lowest optical mode at Γ is 64 cm⁻¹, with 51% of its kinetic energy on Se (19% on Se1 and 13% on Se2), 36% on In (24% on In2 and 13% on In1) and 12% on Ni; and the lowest mode of the waves that double the cell, at q = (1/2, 1/2, 0), is 31 cm⁻¹, with 47% of its kinetic energy on In (30% on In2 and 17% on In1) and 44% on Se (18% on Se1 and 13% on Se3). Under 40 cm⁻¹ the fit can be off by tens of cm⁻¹, and can hide a weak instability. A mode can be low because its atoms are heavy, so these shares needn't show which atom is held most loosely.", "A separate calculation of its harmonic spectrum, by frozen waves, found no imaginary mode at its own wavevectors.", "The remaining notes are on the crystal's structure and ground state.", "The crystal's relaxation began in space group I-4 with 7 atoms in the primitive cell, and didn't keep that symmetry."]}, "run_times": {"this_property": ["Drawing of randomly displaced supercells: 1 s on 4 vCPUs (AMD EPYC).", "r²SCAN+rVV10 single point, 146 runs (spin-polarised): from 36 s (42 atoms, 16 k-points) to 6.8 min (70 atoms, 15 k-points) on 16 vCPUs, summing to 6.4 h.", "PBEsol+U single point, 4 runs (14 atoms, spin-polarised): from 8 s (18 k-points, light settings) to 33 s (30 k-points) on 4 vCPUs (AMD EPYC), summing to 84 s.", "PBEsol+U single point, 2 runs (14 atoms, spin-polarised): 30 s (144 k-points) and 31 s (126 k-points) on 16 vCPUs (AMD EPYC).", "PBEsol+U search for the lowest filling of the orbitals, 2 runs (14 atoms, 12 k-points, spin-polarised, light settings): 14 to 29 s each on 4 vCPUs (AMD EPYC).", "PBEsol+U relaxation (14 atoms, 60 k-points, spin-polarised, 7 steps): 40 s on 16 vCPUs (AMD EPYC).", "PBEsol+U single point with band energies, 3 runs (14 atoms, 126 k-points, spin-polarised): from 31 s (bands at 30 k-points) to 1.8 min (bands at 227 k-points) on 16 vCPUs (AMD EPYC), summing to 3.0 min.", "PBEsol+U DFPT permittivity and Born charges with their ground state (14 atoms, 80 k-points, 192-point k-mesh for the density and further k-points of its own for the field's response, spin-polarised): 8.2 min on 32 vCPUs (AMD EPYC).", "phono3py and FourPhonon, phonon Boltzmann transport with three-phonon scattering and randomly sampled four-phonon processes, after a fit of force constants to given forces (7 atoms, 1,521 three-phonon q-points): 12 min on 16 vCPUs (AMD EPYC).", "Together these used 111 vCPU-hours."]}}